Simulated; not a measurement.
{"formula": "Pd6Au5Zn", "space_group": "Cmmm", "property": "plasma frequency and Fermi velocity", "method": {"name": "r²SCAN", "program": "The DFT code and BoltzTraP2 26.3.1", "known_error": "In our tests on 28 metals, its plasma frequencies missed the measured ones by 13% in the median and were mostly too high, most of all in the magnets Fe and FeSn, at 1.7 and 2.6 times the measured."}, "notes": ["BoltzTraP2 interpolated the bands from 3381 irreducible k-points. The sums over the Fermi surface are at 300 K, without spin–orbit coupling. The plasma frequency is Drude's, unscreened. All electrons are taken to have one mean free path λ, which isn't calculated. Correlations that make electrons heavier are left out."], "structure": {"cell": {"a": 4.468, "b": 13.413, "c": 6.385}, "sites": [["Pd", "4k", 0, 0, 0.2659], ["Pd", "8n", 0, 0.3395, 0.256], ["Au", "2b", 0.5, 0, 0], ["Au", "4i", 0, 0.1669, 0], ["Au", "4j", 0, 0.1707, 0.5], ["Zn", "2c", 0.5, 0, 0.5]], "relaxed_in": "r²SCAN", "starting_structure": "a calculated one from the Alexandria database"}, "values": {"plasma_frequency_eV": 5.49, "rms_fermi_velocity_1e5_m_per_s": 7.77, "resistivity_times_mean_free_path_1e-16_ohm_m2": 14.4, "lowest_plasma_frequency_eV": 5.45, "highest_plasma_frequency_eV": 5.54, "resistivity_times_mean_free_path_along_best_axis_1e-16_ohm_m2": 14.1, "resistivity_times_mean_free_path_along_worst_axis_1e-16_ohm_m2": 15.0}, "ground_state": {"method": "r²SCAN", "program": "dft", "energy_above_hull_meV_per_atom": 18, "magnetic_order": "none"}, "notes_on_the_results": {"notes": ["The plasma frequency is 5.54 eV along a, 5.47 along b and 5.45 along c, with a root mean square of 5.49. On their own k-mesh, these sums have 0.30 states per eV and atom at the Fermi level.", "The resistivity times λ is 14.1 × 10⁻¹⁶ Ω m² along a, 14.1 along c and 15.0 along b, with a harmonic mean of 14.4."]}, "run_times": {"this_property": ["r²SCAN single point with band energies, 14 runs (12 atoms, 216 k-points): from 10 s (bands at 83 k-points) to 33 s (bands at 611 k-points) on 16 vCPUs, summing to 5.7 min.", "BoltzTraP2, band interpolation and Boltzmann transport, 4 runs (12 atoms, 7 bands): from 10 s (83 irreducible k-points) to 16 s (1,222 irreducible k-points) on 4 vCPUs (AMD EPYC), summing to 48 s.", "BoltzTraP2, band interpolation and Boltzmann transport (12 atoms, 7 bands, 3,381 irreducible k-points): 84 s on 32 vCPUs (AMD EPYC).", "Together these used 2.3 vCPU-hours."]}}